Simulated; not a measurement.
{"formula": "BaAu2GeTe2Se2", "space_group": "C2", "property": "spin–orbit splittings at the band edges", "method": {"name": "r²SCAN with spin–orbit coupling", "program": "dft", "known_error": "In our tests on 11 semiconductors with no atom heavier than tellurium, r²SCAN's split-off energies were typically 5% under the measured ones (in Carrier and Wei, arXiv:cond-mat/0403409), while its gaps are usually too narrow, and its spin splittings have had only one test against measurement (Sakano et al., arXiv:1205.3005)."}, "notes": ["The bands, and so the gap, were made self-consistent with spin–orbit coupling, with no atom moved.", "Coordinates of k are in the reciprocal axes of the conventional cell.", "The remaining notes are on the crystal's structure and ground state.", "Without spin–orbit coupling, a narrow gap in r²SCAN+rVV10 of a compound of Sb, Te, Hg or Tl can be too wide as well as too narrow."], "values": {"r²SCAN_gap_without_the_coupling_eV": 0.57, "r²SCAN_gap_with_the_coupling_eV": 0.51, "valence_top_at": "near k = (0.79, 0, −0.81)", "conduction_bottom_at": "near k = (0.9, 0, −0.02)", "valence_spin_splitting_meV": 56, "conduction_spin_splitting_meV": 54}, "structure": {"cell": {"a": 10.39, "b": 8.583, "c": 6.995, "beta": 129.26}, "sites": [["Ba", "2a", 0, 0, 0], ["Au", "2b", 0, 0.3352, 0.5], ["Au", "2b", 0, 0.6757, 0.5], ["Ge", "2a", 0, 0.4833, 0], ["Te", "4c", 0.193, 0.6616, 0.3841], ["Se", "4c", 0.1696, 0.3262, 0.9554]], "relaxed_in": "r²SCAN+rVV10", "starting_structure": "a calculated one from the Open Quantum Materials Database"}, "ground_state": {"method": "r²SCAN+rVV10", "program": "dft", "energy_above_hull_meV_per_atom": 83, "magnetic_order": "none"}, "notes_on_the_results": {"notes": ["Without the coupling, neither edge is a threefold level that lies clear of the other bands, so no split-off energy is given.", "Spins at the valence edge: the band's two branches lie 56 meV apart. The edge lies 0.170 Å⁻¹ from the zone-boundary point k = (0, 1, 0), where time reversal makes them meet, and 51 meV higher than the band there. Near that point they part by 2αk, with α of 0.16 eV Å roughly along [1 0 1] and 0.08 across it. But the edge lies in a direction in which they part far less, so it has been moved by something else, and no linear coefficient describes it.", "Spins at the conduction edge: the band's two branches lie 54 meV apart. The edge lies 0.098 Å⁻¹ from the zone-boundary point k = (0, 1, 0), where time reversal makes them meet, and 43 meV lower than the band there. The mean of the two branches is lower at the edge too, and without the coupling the edge already lies 0.06 Å⁻¹ from that point. So it has been moved by something besides the splitting, and no linear coefficient describes it. Close to that point the band's branches part by 2αk, with α of 0.32 eV Å roughly along [1 0 1], 0.15 roughly along [1 0 −3], and next to nothing at right angles to both, which doesn't count as the edge's."]}, "run_times": {"this_property": ["r²SCAN single point, 2 runs (8 atoms): 15 s (45 k-points) and 29 s (180 k-points) on 4 vCPUs (AMD EPYC).", "r²SCAN single point with band energies (8 atoms, 100 k-points, bands at 150 k-points): 20 s on 16 vCPUs (AMD EPYC).", "r²SCAN single point with band energies, 2 runs (8 atoms, 100 k-points): 25 s (bands at 7 k-points) and 28 s (bands at 15 k-points) on 4 vCPUs (AMD EPYC).", "r²SCAN+SOC single point with band energies (8 atoms, 4×4×4 k-mesh, with a search for the band edges over many further k-points): 52 s on 16 vCPUs (AMD EPYC).", "Together these used 26 vCPU-minutes."]}}